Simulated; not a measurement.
{"formula": "LiErO2", "space_group": "I4_1/amd", "property": "band gap under pressure", "method": {"name": "r²SCAN, from cells of slightly less and more volume with the shape and atoms relaxed, at 0 K", "program": "our DFT code", "known_error": "In our tests of r²SCAN on nine mostly stiff crystals without moments, the gap's dE/d ln V was on average 1.0 eV from the measured one and its dE/dP 7 meV per GPa, though a soft crystal's error per GPa can be many times that; none of those tests used our PAW files with 4f in the core."}, "notes": ["With 4f held in the core, the band edges are those of the other electrons, and the real crystal may have a 4f level between them.", "The remaining notes are on the crystal's structure and ground state.", "A real form can lie above another if it is made at high pressure or temperature. DFT can also misrank two forms, as r²SCAN puts rutile above anatase, and hcp Co above bcc.", "Er is calculated as trivalent, with its 4f electrons held in the core, so their moment and levels are left out. Its PAW file is pslibrary's, regenerated with an added f projector that was set by agreement with VASP.", "The gap in r²SCAN is usually too narrow, but the 4f levels that are left out, above all Pr's and Tb's, can really lie inside a wide gap, and make the real one narrower still."], "caution": "The crystal's structure or ground state is in some doubt; see the notes after the results.", "values": {"gap_slope_with_pressure_meV_per_GPa": 112, "gap_slope_with_log_volume_eV": -10.4, "least_direct_gap_slope_with_log_volume_eV": -9.52, "hydrostatic_bulk_modulus_GPa": 92.6}, "structure": {"origin_choice": 2, "cell": {"a": 4.384, "c": 10.214}, "sites": [["Li", "4a", 0, 0.75, 0.125], ["Er", "4b", 0, 0.25, 0.375], ["O", "8e", 0, 0.25, 0.1525]], "relaxed_in": "r²SCAN", "starting_structure": "a measured one from the Crystallography Open Database"}, "ground_state": {"method": "r²SCAN", "program": "our DFT code", "energy_above_hull_meV_per_atom": 18, "band_gap_eV": 5.03, "magnetic_order_without_4f_moments": "none"}, "notes_on_the_results": {"notes": ["With 2% less and more volume (steps of 0.02 in ln V), and the shape and atoms relaxed, the pressure changes by +1.85 and −1.86 GPa, which is a bulk modulus of 92.6 GPa. Each 1% of volume changes a by 0.04% and c by 0.92%.", "The r²SCAN gap changes by +215 meV when squeezed and by −200 meV when stretched, so dE/d ln V is −10.36 eV and dE/dP is 111.9 meV per GPa.", "The least direct gap changes by +197 meV when squeezed and by −184 meV when stretched, so its dE/d ln V is −9.52 eV and its dE/dP is 102.9 meV per GPa.", "The remaining notes are on the crystal's structure and ground state.", "The crystal lies 18 meV per atom above another structure of this formula, one built by analogy with a form of LiDyO₂, in space group Pnma."]}, "run_times": {"this_property": ["Our DFT code, r²SCAN relaxation in a fixed cell, 7 runs (8 atoms, 400 k-points): from 8 s to 14 s (both of those: 3 steps) on 4 vCPUs (AMD EPYC), summing to 77 s.", "Our DFT code, r²SCAN single point with band energies, 3 runs (8 atoms, 128 k-points, bands at 39 k-points): 5 to 7 s each on 4 vCPUs (AMD EPYC), summing to 17 s.", "Together these used 6.3 vCPU-minutes."]}}